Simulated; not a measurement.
{"material": "amorphous SiO₂/largely crystalline HfO₂ with an oxide layer of 50% Al and 50% Ho, at 10.9×10¹⁴ cations/cm²", "family": "thinner and thicker dipole layers between amorphous silica and largely crystalline hafnia", "design": {"dopant": "Al", "codopant": "Ho", "share": 50, "cations": 12}, "added_cations_1e14_per_cm2": {"Al": 5.44, "Ho": 5.44}, "method": "Learned potentials made this structure. NEP89 quenched the two films, and PET-MAD relaxed them, and then, with every mass set to 25 u, melted the middle of the stack at 5000 K, held it at 3200 K for 4.5 ps, cooled it to 1400 K in 9 ps and then to 100 K, and relaxed it. r²SCAN in our DFT code at 500 eV (PAW, Γ point, dipole correction) then relaxed it for up to 12 steps, towards 0.12 eV/Å. Atoms tagged 0 stayed where the potentials put them, and those tagged 2 moved as one body. The undoped stacks' and crystalline oxides' values were calculated beforehand in our DFT code, with the same PAW files. A threshold shift is the vacuum step of a blank, which is the same stack with a layer of HfO₂, less this stack's. The learned potential is poor for open 4f shells, so it melted Y in place of Ho, and only the DFT relaxation tells the two apart. There Ho is trivalent, with its 4f electrons held in the core, so their levels are left out of the gap. The blank's layer has as many cations as this one. What HSE06 adds to the blank is taken from a blank with eight. No cell was tested for whether bonds still join the silica to the hafnia.", "check_against_measurements": "At this dose the method failed its check. With La, Al and Y, mean shifts from the blank were 0.37 V off, where predicting no shift gives 0.29, though the three came out in the measured order. From the stack with no layer, which wasn't the check's zero, they were 0.20 V off. The measured values were interpolated or scaled from other doses, and the other elements and quantities are unchecked at this one. Measured with Al alone, in other stacks: +40 mV for each 10¹⁴/cm² (Suarez-Segovia et al., IEEE Electron Device Letters), and +0.12 V for 0.56 nm of its oxide (Zheng et al., IEEE Transactions on Electron Devices, 2022). No measured shift was compared for Ho.", "limits": "There is no silicon channel, gate metal or fixed charge, and the layer was put at the interface by hand. The potentials have no explicit long-range electrostatics. PET-MAD's energies favour large dipoles more than r²SCAN's do, so it probably exaggerates differences between layers. The slab's free faces can set its gap. The melt's height is fixed by an assumed volume for each oxide, which the added thickness mostly repeats.", "note": "This is one small glass. Its step scatters from glass to glass by 0.6 to 1.2 V, depending on the layer, so only the mean of many is a prediction. A state's shares are as our DFT code divides it among the atoms, and another division would give other shares.", "caution": "Some of these results are doubtful; see the notes after them.", "zero_of_the_shifts": "The blank only adds HfO₂ to HfO₂, which should shift nothing, yet its vacuum step lies 0.41 ± 0.05 V from that of the stack with no layer, for an unknown cause. So the zero of these shifts is unsure by about that much, and those from the blank were mostly more negative than the measured ones. This layer's mean shift is negative from the blank and positive from the stack with no layer, so the calculation doesn't show which way it moves a threshold.", "threshold_shift_of_all_cells_V": {"mean": -0.282, "standard_error": 0.087, "cells": 128, "mean_from_the_stack_with_no_layer": 0.128}, "r2SCAN": {"vacuum_step_hafnia_less_silica_eV": -1.088, "slab_gap_eV": 4.361, "highest_filled_state_shares": {"Si": 0.01, "O": 0.94, "Hf": 0.02, "Al": 0.01, "Ho": 0.02}, "lowest_empty_state_shares": {"Si": 0.0, "O": 0.4, "Hf": 0.6, "Al": 0.0, "Ho": 0.0}, "threshold_shift_V": -0.525, "largest_force_left_eV_per_angstrom": 0.71, "dopants": {"Al": {"effective_coordination_number": 4.49, "oxygen_bond_angstrom": 1.83, "share_of_its_oxygens_on_Si": 0.12, "share_of_its_oxygens_on_Hf": 0.62}, "Ho": {"effective_coordination_number": 5.28, "oxygen_bond_angstrom": 2.246, "share_of_its_oxygens_on_Si": 0.22, "share_of_its_oxygens_on_Hf": 0.56}}, "Si_O_Si_bridges": 45, "oxygens_on_one_Si": 6, "O_O_bonds": 0}, "structure_from_the_learned_potentials": {"cell_angstrom": [10.5, 10.5, 30.0], "elements": "Si O Si O O Si Si O Si O O O O Si O Si O O O O Si O Si O O Si Si Si O O O O Si O O Si O O O Si O O O Si O Si O O O O O O O Si Si O O O O O O O Si Si Si O Si O O Si O O Hf Hf Hf Hf Hf O O O Hf Hf O Hf Hf O O O O O O Hf O O O O O O Hf Hf O Hf O O O O O O Hf O O O Hf O Hf O Hf Hf O O O O O Hf O Hf O O O O O Hf Hf O Hf Hf O O O O O O O O O Al Ho Al Ho O O Al Ho O O Al O O O Al Ho O O O O O O Al O O O O Ho Ho", "tags": "111100101001000000000101111000010101001010100010101100110001111111110011222122222111221121121212111112121112121222121121221212121221122121112122111111111111111111111111111111", "positions_angstrom": [[7.168, 4.759, 9.245], [5.685, 1.922, 11.782], [0.911, 1.914, 11.343], [1.005, 0.84, 12.589], [0.617, 8.298, 5.866], [5.634, 7.336, 8.547], [4.985, 3.032, 10.862], [6.863, 6.361, 8.996], [1.35, 9.966, 13.351], [8.092, 10.269, 7.943], [0.619, 5.64, 6.002], [4.822, 7.933, 9.776], [3.835, 1.949, 5.376], [0.667, 4.243, 6.832], [4.625, 6.351, 7.721], [8.202, 0.136, 6.348], [4.425, 3.103, 7.618], [7.179, 9.641, 5.536], [0.771, 4.534, 8.431], [8.822, 2.155, 8.577], [4.677, 1.736, 8.456], [5.974, 3.939, 9.936], [8.435, 2.931, 7.21], [2.423, 9.171, 9.907], [7.632, 6.371, 14.597], [2.651, 4.534, 11.599], [4.271, 9.105, 12.922], [1.352, 7.004, 6.462], [7.817, 1.752, 6.225], [5.42, 7.312, 5.375], [9.778, 3.491, 6.51], [10.269, 9.202, 10.277], [3.579, 0.453, 6.019], [7.839, 2.919, 12.454], [2.006, 3.444, 6.399], [3.755, 8.692, 10.673], [9.753, 10.49, 5.868], [1.272, 7.04, 8.096], [3.546, 7.809, 12.08], [5.799, 8.831, 5.941], [4.515, 9.9, 11.504], [2.869, 7.014, 5.914], [2.026, 3.036, 11.493], [7.788, 0.97, 8.991], [6.238, 1.427, 8.78], [0.658, 9.84, 6.364], [8.405, 4.609, 10.324], [2.009, 0.063, 5.809], [0.287, 6.644, 10.451], [0.725, 9.852, 7.973], [7.855, 0.815, 10.647], [0.694, 9.698, 14.757], [3.978, 0.544, 7.597], [3.627, 3.347, 6.222], [10.355, 7.97, 11.325], [1.071, 0.991, 10.012], [5.976, 8.555, 7.534], [4.214, 4.76, 5.623], [7.401, 4.099, 7.733], [2.126, 5.336, 12.864], [2.962, 9.72, 13.688], [4.03, 2.118, 9.884], [8.924, 3.865, 11.695], [1.187, 5.897, 9.293], [7.201, 1.431, 12.071], [4.224, 4.159, 11.726], [1.016, 9.945, 9.54], [9.241, 4.849, 12.946], [4.566, 9.791, 5.458], [4.319, 6.324, 6.118], [10.062, 2.79, 11.294], [2.447, 5.372, 10.178], [6.89, 4.406, 23.094], [9.477, 2.653, 24.192], [4.227, 9.655, 24.185], [10.489, 2.613, 20.52], [9.479, 9.652, 24.19], [8.33, 0.906, 24.618], [5.481, 6.154, 22.609], [2.759, 6.155, 22.805], [1.643, 4.406, 23.096], [5.198, 6.135, 20.525], [5.117, 4.856, 16.631], [7.898, 4.38, 19.195], [9.476, 6.152, 24.191], [5.521, 4.408, 24.568], [6.388, 9.684, 18.789], [7.645, 4.665, 17.107], [0.27, 7.908, 24.558], [3.965, 0.79, 17.352], [10.063, 3.653, 16.101], [1.643, 7.906, 23.088], [9.06, 6.114, 18.957], [8.329, 4.406, 24.62], [3.819, 2.799, 18.882], [0.27, 4.401, 24.566], [6.719, 2.31, 15.469], [1.37, 0.907, 20.846], [2.592, 7.849, 19.386], [2.438, 1.018, 18.764], [4.024, 0.776, 20.328], [6.892, 7.901, 23.09], [1.365, 4.488, 20.955], [2.756, 2.658, 22.808], [6.52, 0.894, 20.925], [4.102, 4.439, 20.722], [4.032, 7.85, 20.846], [0.232, 2.648, 22.61], [5.168, 2.573, 20.477], [8.011, 6.152, 22.798], [6.621, 7.912, 20.846], [5.478, 2.664, 22.609], [6.894, 0.906, 23.09], [2.756, 9.656, 22.797], [0.009, 9.67, 20.452], [5.519, 0.907, 24.557], [6.782, 8.174, 15.312], [5.176, 9.62, 20.486], [8.33, 7.898, 24.618], [3.8, 6.219, 18.789], [8.006, 2.657, 22.803], [3.08, 7.909, 24.615], [9.356, 7.93, 20.692], [4.227, 2.657, 24.195], [1.35, 7.883, 20.987], [1.641, 0.905, 23.091], [2.449, 6.842, 16.05], [3.08, 0.904, 24.616], [1.216, 6.239, 18.915], [0.229, 9.657, 22.604], [5.521, 7.906, 24.561], [7.915, 7.864, 19.156], [2.614, 4.416, 19.26], [3.079, 4.409, 24.625], [4.228, 6.156, 24.194], [10.413, 6.137, 20.53], [5.479, 9.651, 22.602], [5.226, 7.294, 16.529], [9.363, 0.881, 20.6], [6.635, 4.378, 20.899], [0.236, 6.151, 22.611], [9.337, 4.338, 20.706], [0.27, 0.901, 24.564], [8.003, 9.653, 22.808], [9.156, 9.487, 18.711], [3.789, 6.02, 16.875], [1.97, 7.099, 13.957], [6.463, 6.034, 17.139], [7.868, 0.872, 19.034], [0.996, 8.6, 12.415], [6.083, 10.105, 16.091], [10.032, 2.249, 17.15], [0.641, 5.541, 16.694], [9.213, 2.75, 18.709], [7.359, 0.58, 13.401], [5.041, 9.848, 17.461], [10.489, 6.544, 14.774], [6.487, 6.085, 18.96], [3.996, 9.092, 18.663], [9.126, 6.49, 13.631], [10.033, 9.773, 16.541], [7.65, 7.522, 17.139], [1.437, 9.531, 18.952], [1.326, 2.801, 19.023], [8.739, 1.077, 16.597], [2.526, 4.587, 17.21], [6.458, 2.685, 18.844], [7.39, 0.594, 15.225], [9.145, 7.587, 12.276], [5.43, 8.595, 13.842], [0.799, 1.024, 17.351], [8.314, 9.433, 15.195], [8.081, 3.986, 15.059], [5.166, 2.729, 16.974]]}, "structure_after_r2SCAN": {"cell_angstrom": [10.5, 10.5, 30.0], "elements": "Si O Si O O Si Si O Si O O O O Si O Si O O O O Si O Si O O Si Si Si O O O O Si O O Si O O O Si O O O Si O Si O O O O O O O Si Si O O O O O O O Si Si Si O Si O O Si O O Hf Hf Hf Hf Hf O O O Hf Hf O Hf Hf O O O O O O Hf O O O O O O Hf Hf O Hf O O O O O O Hf O O O Hf O Hf O Hf Hf O O O O O Hf O Hf O O O O O Hf Hf O Hf Hf O O O O O O O O O Al Ho Al Ho O O Al Ho O O Al O O O Al Ho O O O O O O Al O O O O Ho Ho", "tags": "111100101001000000000101111000010101001010100010101100110001111111110011222122222111221121121212111112121112121222121121221212121221122121112122111111111111111111111111111111", "positions_angstrom": [[7.147, 4.767, 9.214], [5.708, 1.945, 11.777], [0.889, 1.911, 11.354], [0.622, 0.879, 12.635], [0.617, 8.298, 5.866], [5.634, 7.336, 8.547], [4.974, 3.05, 10.859], [6.863, 6.361, 8.996], [1.288, 10.007, 13.201], [8.092, 10.269, 7.943], [0.619, 5.64, 6.002], [4.818, 7.836, 9.807], [3.835, 1.949, 5.376], [0.667, 4.243, 6.832], [4.625, 6.351, 7.721], [8.202, 0.136, 6.348], [4.425, 3.103, 7.618], [7.179, 9.641, 5.536], [0.771, 4.534, 8.431], [8.822, 2.155, 8.577], [4.677, 1.736, 8.456], [5.976, 3.954, 9.95], [8.435, 2.931, 7.21], [2.397, 9.059, 9.775], [7.443, 6.24, 14.163], [2.618, 4.525, 11.679], [4.189, 9.36, 12.747], [1.352, 7.004, 6.462], [7.817, 1.752, 6.225], [5.42, 7.312, 5.375], [9.778, 3.491, 6.51], [10.202, 9.244, 10.164], [3.579, 0.453, 6.019], [7.92, 2.885, 12.311], [2.006, 3.444, 6.399], [3.725, 8.677, 10.584], [9.753, 10.49, 5.868], [1.272, 7.04, 8.096], [3.468, 7.972, 12.074], [5.799, 8.831, 5.941], [4.494, 9.967, 11.252], [2.869, 7.014, 5.914], [2.007, 2.999, 11.718], [7.788, 0.97, 8.991], [6.238, 1.427, 8.78], [0.658, 9.84, 6.364], [8.422, 4.634, 10.218], [2.009, 0.063, 5.809], [0.255, 6.658, 10.397], [0.725, 9.852, 7.973], [7.874, 0.764, 10.597], [0.891, 9.31, 14.587], [3.978, 0.544, 7.597], [3.627, 3.347, 6.222], [10.296, 8.009, 11.197], [1.231, 0.938, 10.088], [5.976, 8.555, 7.534], [4.214, 4.76, 5.623], [7.401, 4.099, 7.733], [2.15, 5.416, 12.91], [2.921, 10.179, 13.337], [4.027, 2.139, 9.883], [8.982, 3.849, 11.521], [1.181, 5.889, 9.289], [7.228, 1.409, 11.969], [4.205, 4.156, 11.739], [1.03, 9.933, 9.522], [9.32, 4.821, 12.755], [4.566, 9.791, 5.458], [4.319, 6.324, 6.118], [10.097, 2.814, 11.009], [2.381, 5.31, 10.232], [6.59, 4.09, 22.482], [9.178, 2.337, 23.581], [3.927, 9.339, 23.573], [10.184, 2.3, 19.9], [9.18, 9.336, 23.578], [8.031, 0.59, 24.006], [5.181, 5.838, 21.998], [2.46, 5.839, 22.193], [1.344, 4.09, 22.485], [4.872, 5.857, 19.94], [4.866, 4.749, 16.026], [7.605, 4.082, 18.633], [9.177, 5.835, 23.58], [5.221, 4.092, 23.957], [6.003, 9.24, 18.321], [7.362, 4.474, 16.584], [-0.029, 7.592, 23.947], [3.892, 0.505, 16.66], [9.874, 3.447, 15.692], [1.344, 7.59, 22.477], [8.765, 5.819, 18.412], [8.03, 4.09, 24.009], [3.465, 2.451, 18.231], [-0.03, 4.085, 23.954], [6.667, 2.119, 15.123], [1.078, 0.578, 20.127], [2.23, 7.567, 18.675], [2.355, 0.654, 18.072], [3.738, 0.56, 19.833], [6.593, 7.584, 22.478], [1.086, 4.117, 20.355], [2.457, 2.342, 22.197], [6.243, 0.61, 20.306], [3.801, 4.112, 20.086], [3.717, 7.592, 20.145], [-0.068, 2.332, 21.999], [4.887, 2.291, 19.873], [7.711, 5.836, 22.187], [6.299, 7.572, 20.336], [5.178, 2.348, 21.997], [6.594, 0.59, 22.479], [2.457, 9.34, 22.185], [-0.332, 9.363, 19.836], [5.22, 0.591, 23.946], [6.769, 8.072, 14.921], [4.814, 9.354, 19.946], [8.031, 7.582, 24.006], [3.508, 5.92, 18.263], [7.706, 2.341, 22.192], [2.78, 7.593, 24.004], [9.052, 7.617, 20.159], [3.928, 2.341, 23.583], [1.08, 7.595, 20.342], [1.341, 0.589, 22.479], [2.165, 6.93, 16.037], [2.78, 0.588, 24.004], [0.916, 5.859, 18.375], [-0.071, 9.341, 21.993], [5.221, 7.59, 23.95], [7.59, 7.564, 18.681], [2.306, 4.101, 18.649], [2.78, 4.093, 24.014], [3.929, 5.84, 23.583], [10.108, 5.818, 19.956], [5.18, 9.335, 21.99], [4.939, 7.317, 16.162], [9.043, 0.579, 19.969], [6.332, 4.064, 20.307], [-0.064, 5.835, 22.0], [9.044, 4.036, 20.154], [-0.029, 0.584, 23.953], [7.703, 9.337, 22.196], [8.755, 9.2, 18.19], [3.53, 5.846, 16.417], [1.795, 7.236, 13.915], [6.189, 5.86, 16.592], [7.531, 0.558, 18.382], [0.966, 8.661, 12.219], [6.234, 9.973, 15.928], [10.026, 2.054, 16.775], [0.377, 5.315, 16.274], [8.863, 2.45, 18.185], [7.474, 0.485, 13.208], [4.814, 9.415, 16.876], [10.325, 6.574, 14.562], [6.178, 5.818, 18.411], [3.457, 9.129, 18.119], [9.012, 6.451, 13.378], [10.043, 9.482, 16.257], [7.412, 7.248, 16.659], [0.865, 9.042, 18.168], [0.886, 2.604, 18.269], [8.766, 0.813, 16.197], [2.293, 4.402, 16.574], [6.127, 2.418, 18.212], [7.451, 0.427, 14.981], [9.056, 7.617, 12.096], [5.337, 8.898, 13.688], [0.79, 0.763, 16.724], [8.362, 9.164, 14.813], [7.968, 3.794, 14.663], [4.934, 2.535, 16.335]]}, "notes_on_the_results": {"known_limit": "Where our DFT code holds a lanthanide's 4f shell in the core, it uses pslibrary's PAW files with an added f projector. That projector was set by agreement with VASP, so a repeat in VASP isn't wholly independent. "}, "run_times": ["melt and quench of 2 cells with the learned potential PET-MAD, 64 runs (174 atoms): 2,247 to 5,195 s each on 4 vCPUs (AMD EPYC, Intel Xeon).", "r²SCAN relaxation in our DFT code, 128 runs (174 atoms): 154 to 872 s each on 16 vCPUs (AMD EPYC, Intel Xeon).", "HSE06 single point in our DFT code, 4 runs (174 atoms): 819 to 1,365 s each on 16 vCPUs (AMD EPYC, Intel Xeon)."]}